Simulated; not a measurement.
{"formula": "Na2CdGe2S6", "space_group": "Cc", "property": "the gap and the moments in a hybrid functional", "method": {"name": "a hybrid functional, starting from the crystal as relaxed in r²SCAN", "program": "dft", "settings": {"hybrid": "B3LYP"}, "run_in": "B3LYP", "as_run": ["The DFT code calculated the crystal as relaxed in r²SCAN, with no atom moved, in B3LYP, which has 20% exact exchange at every range, with parameters fitted to molecules."], "in_general": "Bands and any moments are made self-consistent in the hybrid from the ground state's magnetic order, with atoms held and without spin–orbit coupling. The less a crystal screens, the more exact exchange it needs. In our tests against 125 nonmagnetic solids' measured gaps, HSE06 was mostly nearer where PBE0 gave under 5 eV, which averaged 0.5 too wide. PBE0 was nearer above. Beyond 6.5 eV both fell short. The DFT code gives the levels and the moments, and our own scripts find the band edges among them."}, "notes": ["The DFT code calculated the crystal as relaxed in r²SCAN, with no atom moved, in B3LYP, which has 20% exact exchange at every range, with parameters fitted to molecules."], "values": {"band_gap_by_B3LYP_in_eV": 3.68}, "structure": {"cell": {"a": 7.338, "b": 12.692, "c": 11.657, "beta": 98.74}, "sites": [["Na", "4a", 0, 0.0091, 0], ["Na", "4a", 0.109, 0.3001, 0.6366], ["Cd", "4a", 0.1693, 0.2503, 0.2895], ["Ge", "4a", 0.0419, 0.6385, 0.512], ["Ge", "4a", 0.3565, 0.0234, 0.7637], ["S", "4a", 0.0962, 0.0553, 0.2746], ["S", "4a", 0.1125, 0.4327, 0.8468], ["S", "4a", 0.304, 0.3417, 0.1265], ["S", "4a", 0.3497, 0.1864, 0.8159], ["S", "4a", 0.3707, 0.2804, 0.485], ["S", "4a", 0.3908, -0.0012, 0.575]], "relaxed_in": "r²SCAN", "starting_structure": "a measured one from the Crystallography Open Database"}, "notes_on_the_results": {"notes": ["Band gap (B3LYP): 3.68 eV, direct, at Γ. r²SCAN's own gap is 2.80 eV, and direct."]}, "run_times": {"this_calculation": ["B3LYP single point with band energies (22 atoms, 18 k-points, bands at 5 k-points): 2.1 min on 16 vCPUs (AMD EPYC)."]}}